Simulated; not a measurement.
{"formula": "GeSiSe3", "space_group": "C2/m", "property": "shifts of the vibrations at Γ with pressure", "method": {"name": "harmonic modes at Γ, from force constants by displacements in r²SCAN+rVV10, in cells with 2% less and more volume, with the shape and atoms relaxed", "program": "The DFT code, with our own scripts for the modes and their slopes", "known_error": "In our tests on 14 insulators without moments, half of 62 measured slopes, all under 10 cm⁻¹ per GPa, were met within 0.4, and nine in ten within 1.1."}, "notes": ["A Grüneisen parameter is −d ln ν/d ln V, and a slope is that times the frequency over the bulk modulus, both at zero pressure and 0 K.", "Under 50 cm⁻¹ neither a Grüneisen parameter nor a slope counts as a value, since a small error in the forces can change them much.", "In our tests, two codes' Grüneisen parameters differed by up to 0.15 for lines above 170 cm⁻¹, and mostly by up to 0.4 for those from 90 to 150, and none under 90 was compared. For a line near 90 cm⁻¹ that pressure softens fast, they were −5.9 and −4.4.", "Polar modes are taken at their transverse frequencies.", "The cell's angles change too, so the axes' changes needn't add up to the volume's."], "caution": "The crystal's structure or ground state is in some doubt; see the notes after the results.", "values": {"highest_mode_slope_cm-1_per_GPa": 1.8, "highest_mode_gruneisen_parameter": 0.08, "least_gruneisen_parameter_of_modes_from_50_cm-1": -0.2, "modes": [{"frequency_cm-1": 34, "symmetry": "Bg", "allowed_in": "Raman", "gruneisen_parameter": null, "slope_cm-1_per_GPa": null, "kinetic_energy_and_motion": "Se 65%, Ge 27%"}, {"frequency_cm-1": 38, "symmetry": "Ag", "allowed_in": "Raman", "gruneisen_parameter": null, "slope_cm-1_per_GPa": null, "kinetic_energy_and_motion": "Se 69%, Ge 22%"}, {"frequency_cm-1": 44, "symmetry": "Ag", "allowed_in": "Raman", "gruneisen_parameter": null, "slope_cm-1_per_GPa": null, "kinetic_energy_and_motion": "Se 61%, Ge 34%"}, {"frequency_cm-1": 61, "symmetry": "Bg", "allowed_in": "Raman", "gruneisen_parameter": 0.1, "slope_cm-1_per_GPa": 0.3, "kinetic_energy_and_motion": "Se 83%, Ge 16%"}, {"frequency_cm-1": 65, "symmetry": "Au", "allowed_in": "infrared", "gruneisen_parameter": 0.9, "slope_cm-1_per_GPa": 2.8, "kinetic_energy_and_motion": "Se 85%"}, {"frequency_cm-1": 69, "symmetry": "Bu", "allowed_in": "infrared", "gruneisen_parameter": 1.4, "slope_cm-1_per_GPa": 4.6, "kinetic_energy_and_motion": "Se 77%, Ge 21%"}, {"frequency_cm-1": 73, "symmetry": "Ag", "allowed_in": "Raman", "gruneisen_parameter": 1.3, "slope_cm-1_per_GPa": 4.7, "kinetic_energy_and_motion": "Se 83%"}, {"frequency_cm-1": 87, "symmetry": "Au", "allowed_in": "infrared", "gruneisen_parameter": -0.2, "slope_cm-1_per_GPa": -0.7, "kinetic_energy_and_motion": "Se 66%, Ge 20%"}, {"frequency_cm-1": 95, "symmetry": "Bg", "allowed_in": "Raman", "gruneisen_parameter": 0.4, "slope_cm-1_per_GPa": 1.7, "kinetic_energy_and_motion": "Se 73%"}, {"frequency_cm-1": 101, "symmetry": "Bu", "allowed_in": "infrared", "gruneisen_parameter": 0.1, "slope_cm-1_per_GPa": 0.6, "kinetic_energy_and_motion": "Se 69%, Ge 27%"}, {"frequency_cm-1": 111, "symmetry": "Ag", "allowed_in": "Raman", "gruneisen_parameter": 0.9, "slope_cm-1_per_GPa": 4.6, "kinetic_energy_and_motion": "Se 73%, Ge 23%"}, {"frequency_cm-1": 157, "symmetry": "Bu", "allowed_in": "infrared", "gruneisen_parameter": 0.0, "slope_cm-1_per_GPa": -0.3, "kinetic_energy_and_motion": "Se 84%"}, {"frequency_cm-1": 157, "symmetry": "Ag", "allowed_in": "Raman", "gruneisen_parameter": 0.1, "slope_cm-1_per_GPa": 0.6, "kinetic_energy_and_motion": "Se 85%"}, {"frequency_cm-1": 170, "symmetry": "Bg", "allowed_in": "Raman", "gruneisen_parameter": 0.02, "slope_cm-1_per_GPa": 0.2, "kinetic_energy_and_motion": "Se 56%, Ge 44%"}, {"frequency_cm-1": 171, "symmetry": "Au", "allowed_in": "infrared", "gruneisen_parameter": 0.09, "slope_cm-1_per_GPa": 0.8, "kinetic_energy_and_motion": "Se 56%, Ge 43%"}, {"frequency_cm-1": 185, "symmetry": "Ag", "allowed_in": "Raman", "gruneisen_parameter": 0.09, "slope_cm-1_per_GPa": 0.8, "kinetic_energy_and_motion": "Se 51%, Ge 48%"}, {"frequency_cm-1": 186, "symmetry": "Bu", "allowed_in": "infrared", "gruneisen_parameter": 0.12, "slope_cm-1_per_GPa": 1.1, "kinetic_energy_and_motion": "Se 54%, Ge 46%"}, {"frequency_cm-1": 217, "symmetry": "Bu", "allowed_in": "infrared", "gruneisen_parameter": 0.17, "slope_cm-1_per_GPa": 1.8, "kinetic_energy_and_motion": "Se 92%"}, {"frequency_cm-1": 220, "symmetry": "Ag", "allowed_in": "Raman", "gruneisen_parameter": 0.28, "slope_cm-1_per_GPa": 3.0, "kinetic_energy_and_motion": "Se 85%, Ge 15%"}, {"frequency_cm-1": 229, "symmetry": "Ag", "allowed_in": "Raman", "gruneisen_parameter": -0.1, "slope_cm-1_per_GPa": -1.1, "kinetic_energy_and_motion": "Se 60%, Ge 39%"}, {"frequency_cm-1": 230, "symmetry": "Bu", "allowed_in": "infrared", "gruneisen_parameter": -0.04, "slope_cm-1_per_GPa": -0.5, "kinetic_energy_and_motion": "Se 51%, Ge 48%"}, {"frequency_cm-1": 328, "symmetry": "Au", "allowed_in": "infrared", "gruneisen_parameter": 0.37, "slope_cm-1_per_GPa": 6.0, "kinetic_energy_and_motion": "Si 78%, Se 22%; stretches Si–Se"}, {"frequency_cm-1": 330, "symmetry": "Bg", "allowed_in": "Raman", "gruneisen_parameter": 0.4, "slope_cm-1_per_GPa": 6.5, "kinetic_energy_and_motion": "Si 78%, Se 22%; stretches Si–Se"}, {"frequency_cm-1": 390, "symmetry": "Ag", "allowed_in": "Raman", "gruneisen_parameter": 0.34, "slope_cm-1_per_GPa": 6.4, "kinetic_energy_and_motion": "Si 80%, Se 19%; stretches Si–Se"}, {"frequency_cm-1": 392, "symmetry": "Bu", "allowed_in": "infrared", "gruneisen_parameter": 0.38, "slope_cm-1_per_GPa": 7.1, "kinetic_energy_and_motion": "Si 81%, Se 18%; stretches Si–Se"}, {"frequency_cm-1": 481, "symmetry": "Bu", "allowed_in": "infrared", "gruneisen_parameter": 0.03, "slope_cm-1_per_GPa": 0.7, "kinetic_energy_and_motion": "Si 85%, Se 15%; stretches Si–Se"}, {"frequency_cm-1": 492, "symmetry": "Ag", "allowed_in": "Raman", "gruneisen_parameter": 0.08, "slope_cm-1_per_GPa": 1.8, "kinetic_energy_and_motion": "Si 84%, Se 16%; stretches Si–Se"}], "bulk_modulus_GPa": 21, "percent_change_of_axes_for_1_percent_of_volume": {"a": 0.18, "b": 0.07, "c": 0.75}}, "structure": {"cell": {"a": 11.943, "b": 3.627, "c": 11.646, "beta": 91.08}, "sites": [["Ge", "4i", 0.101, 0, 0.1245], ["Si", "4i", 0.3911, 0, 0.296], ["Se", "4i", 0.1478, 0, 0.5868], ["Se", "4i", 0.312, 0, 0.1205], ["Se", "4i", 0.4155, 0, 0.7193]], "relaxed_in": "r²SCAN+rVV10", "starting_structure": "a calculated one from the Alexandria database"}, "ground_state": {"method": "r²SCAN+rVV10", "program": "dft", "energy_above_hull_meV_per_atom": 63, "magnetic_order": "none"}, "notes_on_the_results": {"notes": ["A separate calculation of its harmonic spectrum, by frozen waves, found no imaginary mode at its own wavevectors.", "The remaining notes are on the crystal's structure and ground state.", "At its size, the gap in r²SCAN+rVV10 is typically 20 to 40% too narrow, by our tests, and can be under half the real one."]}, "run_times": {"this_property": ["r²SCAN+rVV10 relaxation in a fixed cell, 7 runs (10 atoms, 160 k-points): from 13 s (3 steps) to 33 s (6 steps) on 16 vCPUs (AMD EPYC), summing to 2.6 min.", "r²SCAN+rVV10 finite-difference Γ-point phonons with their ground state, 4 runs (10 atoms): from 1.7 min (96 k-points) to 5.1 min (405 k-points) on 16 vCPUs (AMD EPYC), summing to 16 min.", "Together these used 5.0 vCPU-hours."]}}